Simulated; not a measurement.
{"formula": "Pd5P2", "space_group": "C2/c", "property": "Bader charges", "method": {"name": "r²SCAN, with Bader's analysis of the density", "program": "our DFT code", "known_error": "In our tests on over 100 crystals, our DFT code's and VASP's mean charges of an element differed by 0.01 e in the median, and by about 0.3 e at most, in perchlorates, where our DFT code's match a calculation with all the electrons."}, "notes": ["A Bader charge is not an oxidation state: in a salt it's usually smaller, and in an alloy it also counts how the atoms share the space.", "Our own script averages the atoms' charges, and gives any maximum of the density on a bond between two like atoms of a non-metal or metalloid to those atoms.", "Electrons between the atoms, as in an electride, count as an atom's unless the density has a maximum there."], "caution": "The crystal's structure or ground state is in some doubt; see the notes after the results.", "values": {"mean_charges_e": {"Pd": -0.01, "P": 0.02}, "mean_basin_volumes_Å3": {"Pd": 15.9, "P": 12.4}}, "structure": {"cell": {"a": 13.217, "b": 5.67, "c": 5.654, "beta": 100.26}, "sites": [["Pd", "4e", 0, 0.0499, 0.25], ["Pd", "8f", 0.0927, 0.4052, 0.9358], ["Pd", "8f", 0.2155, 0.0976, 0.3007], ["P", "8f", 0.1177, 0.2158, 0.5867]], "relaxed_in": "r²SCAN", "starting_structure": "a calculated one from the Alexandria database"}, "ground_state": {"method": "r²SCAN", "program": "our DFT code", "energy_above_hull_meV_per_atom": 16, "magnetic_order": "none"}, "notes_on_the_results": {"notes": ["The remaining notes are on the crystal's structure and ground state.", "Learned potentials relaxed some other structures of this formula and put them higher, and DFT didn't calculate them, so one may still be lower."]}, "run_times": {"this_property": ["Our DFT code, r²SCAN single point with Bader charges (14 atoms, 420 k-points): 21 s on 16 vCPUs (AMD EPYC)."]}}